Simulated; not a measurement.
{"formula": "Cu2InGaTe4", "space_group": "I-42m", "property": "refractive index and optical absorption", "method": {"name": "r²SCAN+rVV10 by independent particles, moved to HSE06's gap, without excitons, local fields, phonons or spin–orbit coupling", "program": "dft", "known_error": "In our tests on 54 crystals with direct gaps over 1.2 eV, it missed the refractive index measured below the gap by 3% on average, while Abbe numbers were about a quarter too high, and absorption near the edge was often only half the measured."}, "notes": ["The onsets share the error of HSE06's gap. In our tests on 80 compounds of Cu or Ag, HSE06 missed the measured gap by 0.35 eV on average, and was usually too narrow.", "The remaining notes are on the crystal's structure and ground state.", "The ground state's two gaps alone don't show whether spin–orbit coupling has inverted the bands.", "r²SCAN+rVV10 puts Cu's and Ag's filled d levels too high, so such a compound's gap is typically 0.6 to 1.1 eV too narrow, and can close.", "With spin–orbit coupling a gap in r²SCAN+rVV10 is usually too narrow, unless the bands are inverted, so it needn't be nearer the real one than the gap without."], "caution": "Some of these results are doubtful; see the notes after them.", "values": {"refractive_index_at_long_wavelengths": 3.24, "electronic_permittivity": 10.5, "refractive_index_at_589_nm": 3.77, "refractive_index_at_589_nm_by_polarisation": {"across c": 3.66, "along c": 4.0}, "birefringence_at_long_wavelengths": 0.123, "birefringence_at_589_nm": 0.337, "abbe_number": null, "onset_of_direct_absorption_at_1_per_μm_eV": 0.9, "onset_above_band_gap_eV": 0.07, "onset_of_direct_absorption_at_10_per_μm_eV": 1.88, "direct_absorption_at_589_nm_per_μm": 18, "efficiency_of_an_ideal_solar_cell_0.5_μm_thick_by_direct_absorption_percent": 25.3}, "structure": {"cell": {"a": 6.108, "c": 12.147}, "sites": [["Cu", "4d", 0, 0.5, 0.25], ["In", "2a", 0, 0, 0], ["Ga", "2b", 0, 0, 0.5], ["Te", "8i", 0.2376, 0.2376, 0.3631]], "relaxed_in": "r²SCAN+rVV10", "starting_structure": "a calculated one from the Alexandria database"}, "ground_state": {"method": "r²SCAN+rVV10", "program": "dft", "energy_above_hull_meV_per_atom": 4, "magnetic_order": "none"}, "notes_on_the_results": {"notes": ["Every transition is moved up by 0.53 eV, which makes the least direct gap 0.86 eV, as in HSE06. The band gap in HSE06 is 0.83 eV, and without phonons nothing is absorbed between the two.", "The transition across r²SCAN+rVV10's least direct gap, at Γ, is allowed: its Kane energy 2|p|²/m is 3.8 eV, as a mean over polarisations (5.7 across c and 0.00 along c). That is summed over the 2 transitions within about 0.03 eV of the lowest. Another strong transition lies only 0.03 eV higher, and isn't counted.", "The polarisations' onsets lie close together: their spread, from where one reaches 1 per μm to where all do, is 0.03 eV.", "Up to 8 eV, the mean ε₂, smoothed, has peaks of 7.3 at 2.3 eV and 14 at 4.7 eV.", "Light of 589 nm lies above the direct gap, so the index there is the real part of a complex one, which we haven't tested and which can change fast with the wavelength. The mean index doesn't rise from 656 nm to 486, where it is 3.64 and 3.26, so it has no Abbe number.", "Sunlight (AM1.5G) offers 53.0 mA/cm² above the band gap of 0.83 eV, of which a film 500 nm thick on a mirror, with no reflection at its front, absorbs 50.8. With only the radiative loss of a perfect absorber with that gap, a film's efficiency would be 25.3%. That is as uncertain as the absorption near the edge.", "The shift exceeds the gap that it corrects, so the strength of the absorption near the edge is uncertain.", "Spin–orbit coupling, which is left out, narrows the least direct gap by 0.24 eV, and may move the onsets by as much."]}, "run_times": {"this_property": ["HSE06 single point with band energies, 2 runs (8 atoms, 75 k-points): 43 s (bands at 2 k-points) and 78 s (bands at 3 k-points) on 16 vCPUs.", "HSE06 single point (8 atoms, 75 k-points): 31 s on 16 vCPUs (AMD EPYC).", "r²SCAN+rVV10 single point with independent-particle optics, 2 runs (8 atoms, 147 k-points): 50 s (1 k-point for the optics, 11 empty bands) and 4.8 min (41 empty bands) on 4 vCPUs (Intel Xeon).", "Together these used 63 vCPU-minutes."]}}